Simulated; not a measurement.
{"subject": "Segregation of Ag to the coincidence interface of Ru(0001) with Si-terminated 3C-SiC(111)", "series": ["Guests at the coincidence interface of Ru(0001) with Si-terminated 3C-SiC(111), in which the guest changes", "Ag at the interfaces of Ru (hcp), in which the other material or the faces that meet changes"], "method": "Plane-wave PAW r²SCAN, at a cutoff of 450 eV, with no spin–orbit coupling, zero-point energy or entropy. The periodic cell has 156 sites and one guest for every 0.76 nm² of the interface, 9.4 Å from its images. Its size is fixed, and its second interface, whose atoms are held, is 14.8 Å away across the Ru. The learned potential PET-MAD proposed forms at the interface from 19 starts. r²SCAN relaxed 4 of those forms, mostly the likeliest to be lowest. The perfect crystal, in a cell of 96 sites, was searched likewise. The starts had the guest both on sites and in holes, and an atom that it replaces goes to the perfect crystal. A guest beside a vacancy wasn't tried, and a large one may lie lower there. Nor was it tried on the sites of the SiC or inside that, where it may lie lower. Relaxations ran to 0.015 eV/Å, looser than the program's default, on 6 k-points with a Gaussian smearing of 0.25 eV. Each energy is a single point on 31 k-points, at a smearing of 0.15 eV, with a search for lower electronic states, extrapolated to no smearing. In those the program solves a few k-points and interpolates to the rest, which isn't its default, and the search's trials take a coarser mesh. The other cells' meshes are about as dense. The other methods are such single points on r²SCAN's lowest structures, scaled to their own volume of Ru: PBEsol (390 eV, lengths × 0.9954) and RPBE (390 eV, lengths × 1.0116). Neighbours are an element's atoms up to 1.25 times as far as its nearest. A segregation energy is a form's energy less that of the guest's lowest form in the perfect crystal, so a negative one means that the interface binds it. Whether the guest would dissolve or precipitate isn't tested.", "known_errors": "In our tests on 6 cases at interfaces, twice the area moved the lowest segregation energy by 0.04 eV on average (8% of the mean size, and at most 0.11 eV), and the change in the work of separation by 0.07 eV on average (8% of the mean size, and at most 0.18 eV). Harder searches on other potentials found a form over 0.05 eV lower, in the bulk or at the interface, in none of 20 random cases, and on the faces in 4 of 20. None of those tests had a compound wire or SiO2. ", "lab_check": "Too few measurements could be compared to pass or fail our segregation energies at interfaces. Against the only one, a loosely measured enthalpy at Al's interface with Al₂O₃, r²SCAN bound the guest too weakly, by 57% of the measured size.", "clean_interface": {"method": "r²SCAN", "surface_cells_of_wire_and_partner": [4, 3], "angle_between_their_shortest_lattice_vectors_deg": 30.0, "wire_strain_percent": 0, "partner_principal_strains_percent": [1.4, 1.4], "wire_thickness_A": 14.8, "partner_thickness_A": 10.3, "wire_atoms_in_a_full_layer": 12, "wire_atoms_added_at_the_interface": 0, "wires_outer_layers": [{"atoms": 12, "spacing_from_the_partners_first_layer_A": 2.27}], "pairs_across_the_interface": {"Ru-C": {"shortest_A": 2.71}, "Ru-Si": {"shortest_A": 2.44, "within_3.08_A": {"pairs_per_nm2": 23.7, "mean_A": 2.65}}}, "work_of_separation_J_m2": 4.11, "work_of_parting_one_layer_within_the_wire_J_m2": 5.15, "found_by": "learned potentials' searches over translations and the number of the wire's atoms, with the lowest forms relaxed in r²SCAN. The orientation and termination were chosen, and the interface was kept sharp."}, "in_the_perfect_crystal": [{"form": "in place of Ru", "r²SCAN": {"site_without_the_guest": {"neighbours": "12 Ru at a mean 2.67 Å", "Voronoi_volume_A3": 13.5}, "guest_to_neighbours_A": {"Ru": [2.69, 2.69, 2.69, 2.7, 2.7, 2.7, 2.74, 2.74, 2.74, 2.74, 2.74, 2.74]}, "guest_Voronoi_volume_A3": 14.2, "largest_move_of_the_host_A": 0.06, "guest_Bader_charge_e": -0.12, "guest_Hirshfeld_moment_muB": 0.0}, "PBEsol": {"guest_Hirshfeld_moment_muB": 0.0}, "RPBE": {"guest_Hirshfeld_moment_muB": 0.0}}], "at_the_interface": [{"form": "in place of Ru, 1.2 Å from the plane", "such_places_per_nm2": 11.84, "r²SCAN": {"site_without_the_guest": {"neighbours": "1 Si at a mean 2.44 Å and 9 Ru at a mean 2.67 Å", "Voronoi_volume_A3": 14.2}, "guest_to_neighbours_A": {"Si": [2.43], "Ru": [2.74, 2.75, 2.75, 2.75, 2.75, 2.77, 2.77, 2.77, 2.77], "C": [3.23, 3.24, 3.79, 3.87]}, "guest_Voronoi_volume_A3": 15.1, "largest_move_of_the_host_A": 0.12, "guest_Bader_charge_e": -0.26, "guest_Hirshfeld_moment_muB": 0.0, "segregation_energy_eV": -1.06}, "PBEsol": {"guest_Hirshfeld_moment_muB": 0.0}, "RPBE": {"guest_Hirshfeld_moment_muB": 0.0}}, {"form": "in place of Ru, 1.0 Å from the plane (the roomiest site)", "such_places_per_nm2": 3.95, "r²SCAN": {"site_without_the_guest": {"neighbours": "9 Ru at a mean 2.70 Å, 1 C at a mean 2.71 Å and 3 Si at a mean 2.86 Å", "Voronoi_volume_A3": 14.3}, "guest_to_neighbours_A": {"C": [2.71], "Ru": [2.72, 2.72, 2.72, 2.79, 2.79, 2.79, 2.81, 2.81, 2.81], "Si": [2.82, 2.82, 2.82]}, "guest_Voronoi_volume_A3": 15.0, "largest_move_of_the_host_A": 0.08, "guest_Bader_charge_e": -0.05, "guest_Hirshfeld_moment_muB": 0.0}}, {"form": "in place of Ru, 3.2 Å from the plane", "such_places_per_nm2": 11.84, "r²SCAN": {"site_without_the_guest": {"neighbours": "12 Ru at a mean 2.66 Å", "Voronoi_volume_A3": 13.4}, "guest_to_neighbours_A": {"Ru": [2.62, 2.65, 2.68, 2.69, 2.69, 2.72, 2.72, 2.72, 2.74, 2.77, 2.78, 2.91]}, "guest_Voronoi_volume_A3": 14.3, "largest_move_of_the_host_A": 0.28, "guest_Bader_charge_e": -0.1, "guest_Hirshfeld_moment_muB": 0.0}}, {"form": "in place of Ru, 3.2 Å from the plane (the tightest site)", "such_places_per_nm2": 3.95, "r²SCAN": {"site_without_the_guest": {"neighbours": "12 Ru at a mean 2.66 Å", "Voronoi_volume_A3": 13.2}, "guest_to_neighbours_A": {"Ru": [2.65, 2.65, 2.65, 2.65, 2.65, 2.65, 2.72, 2.72, 2.72, 2.74, 2.75, 2.75]}, "guest_Voronoi_volume_A3": 13.8, "largest_move_of_the_host_A": 0.09, "guest_Bader_charge_e": -0.1, "guest_Hirshfeld_moment_muB": 0.0}}], "lowest_form": {"segregation_energy_eV": {"r²SCAN": -1.06, "PBEsol": -1.07, "RPBE": -1.0}, "agreement": "The methods agree on the sign. In r²SCAN, PBEsol and RPBE the interface binds the guest. They span 0.07 eV, or 7% of the largest."}, "cohesion": {"method": "The cell is parted between its two materials by 13 Å of vacuum, with a dipole correction, and relaxed. The change in the work of separation is the guest's energy on the faces less that in its lowest form at the interface (Rice and Wang's measure), so a positive one strengthens it and a negative one embrittles it. This is ideal brittle parting, with no plasticity, and it matters only as far as the guest gathers there. r²SCAN relaxed 4 forms on the faces, all but one from the potential. The two materials stay joined at the cell's second interface.", "lab_check": "This sort missed its lab check, of the sign of a guest's effect on adhesion. With the guest in the lowest form that counted on either face, r²SCAN (in some cases r²SCAN+rVV10) had the right sign in 12 of 13 cases where it lowers a measured adhesion, and in 6 of 11 where it raises one (3 of 11 before we found values on oxides' faces unsound, and stopped counting them). With the guest kept on the wire's face those were 9 of 13 and 9 of 11. Most of the measurements are loose, and a bare face can be far more reactive than a real one.", "doubts": ["Some of these results are doubtful; see the notes after them."], "with_the_guest_on_the_face_of_the_wire": {"form": "added, 2.2 Å beyond the outermost plane of the face of Ru", "r²SCAN": {"guest_to_neighbours_A": {"Ru": [2.74, 2.74, 2.74]}, "largest_move_of_the_host_A": 0.02, "guest_Bader_charge_e": 0.03, "guest_Hirshfeld_moment_muB": 0.0, "change_in_work_function_eV": -0.58, "segregation_energy_eV": -1.88}, "PBEsol": {"guest_Hirshfeld_moment_muB": 0.0}, "RPBE": {"guest_Hirshfeld_moment_muB": 0.0}, "change_in_work_of_separation_eV_per_guest": {"r²SCAN": -0.82, "PBEsol": -0.69, "RPBE": -1.06}, "at_this_coverage": {"r²SCAN": {"J_m2": -0.17, "percent_of_the_clean_work": -4.2}}, "agreement": "The methods agree on the sign. In r²SCAN, PBEsol and RPBE it lowers the work of separation of the interface. They span 0.37 eV, or 35% of the largest."}, "with_the_guest_on_the_face_of_the_other_material": {"form": "added, 2.0 Å beyond the outermost plane of the face of SiC", "r²SCAN": {"guest_to_neighbours_A": {"Si": [2.62, 2.62, 2.63], "C": [3.19, 3.19, 3.19]}, "largest_move_of_the_host_A": 0.06, "guest_Bader_charge_e": -0.15, "guest_Hirshfeld_moment_muB": 0.34, "change_in_work_function_eV": -0.49, "segregation_energy_eV": -1.87}, "PBEsol": {"guest_Hirshfeld_moment_muB": 0.38}, "RPBE": {"guest_Hirshfeld_moment_muB": 0.34}, "change_in_work_of_separation_eV_per_guest": {"r²SCAN": -0.81, "PBEsol": -0.95, "RPBE": -1.25}, "at_this_coverage": {"r²SCAN": {"J_m2": -0.17, "percent_of_the_clean_work": -4.2}}, "agreement": "The methods agree on the sign. In r²SCAN, PBEsol and RPBE it lowers the work of this parting, which isn't the easiest. They span 0.44 eV, or 35% of the largest."}, "notes_on_the_results": {"doubts": ["In r²SCAN, PBEsol and RPBE, on the faces, the cell without the guest is magnetic, and the guest can change its moments."]}}, "structure": {"about": "The lowest form at the interface, relaxed in r²SCAN, in Å, from the guest outwards. The interface is normal to z.", "cell": [[8.113, 4.684, 0.0], [-8.113, 4.684, 0.0], [0.0, 0.0, 25.065]], "atoms": "Ag 0.00 0.00 0.00; Si 0.46 -0.80 2.24; Ru 1.34 2.38 -0.17; Ru 1.38 -2.37 0.07; Ru -1.36 0.80 -2.25; Ru 0.02 -1.56 -2.26; Ru -2.75 0.05 -0.17; Ru 2.76 0.06 -0.18; Ru 1.36 0.80 -2.28; Ru -1.38 2.40 -0.02; Ru -1.40 -2.39 -0.17; Si 0.53 2.32 2.14; Si -2.28 0.71 2.13; C -1.34 -0.81 2.83; C 1.36 0.75 2.85; C -1.34 2.32 2.68; Ru 2.67 -1.56 -2.21; Ru -0.01 3.10 -2.21; Ru -2.70 -1.55 -2.22; Si 3.14 0.71 2.13; C 1.38 -2.39 2.71; Si -2.19 -2.38 2.13; Ru 0.00 0.01 -4.34; Si 0.43 -3.99 2.14; Si 3.24 -2.37 2.14; Ru 0.01 -4.64 -0.17; Ru 4.02 -2.33 -0.17; Ru 1.34 -3.87 -2.22; Ru -4.05 -2.32 -0.04; Ru 4.05 0.80 -2.24; Ru -1.35 -3.90 -2.25; Ru -4.06 0.80 -2.25; Si -1.34 -0.80 4.71; Si 1.36 0.76 4.71; C 1.37 3.88 2.85; C -4.04 0.75 2.86; C 4.07 -0.80 2.84; Ru -1.34 -2.33 -4.35; Ru 1.35 -2.34 -4.35; Ru -2.70 0.00 -4.35; Ru -1.35 2.35 -4.35; Ru 2.71 0.00 -4.36; Ru 1.36 2.36 -4.35; Si -1.34 2.32 4.64; C -0.45 0.77 5.30; Ru -5.39 -0.02 -0.18; C 4.07 2.32 2.69; Si 1.37 -2.37 4.67; Ru 5.42 -0.01 -0.18; Si -4.97 -0.75 2.14; C -0.42 -2.36 5.30; C 2.26 -0.82 5.31; Ru -5.39 -1.55 -2.24; Ru 5.42 -1.55 -2.22; C -3.15 -0.82 5.31; C 2.28 2.32 5.31; Si 1.36 3.88 4.71; Si -4.04 0.76 4.71; Si 5.84 -0.75 2.14; Si 4.07 -0.80 4.70; Ru 4.06 -2.32 -4.34; Ru -4.05 -2.33 -4.34; Ru 0.00 4.68 -4.33; C -0.45 3.87 5.31; C -3.13 2.32 5.30; Si 4.07 2.32 4.64; Ru 1.35 0.78 -6.48; Ru -1.35 0.78 -6.49; Ru 0.00 -1.56 -6.49; Ru 5.40 0.01 -4.34; Ru -5.42 0.01 -4.34; Ru -2.70 -1.56 -6.48; Ru 0.00 3.13 -6.48; Ru 2.71 -1.56 -6.48; Si -0.45 0.77 7.20; C 4.96 0.77 5.31; C 6.77 0.76 2.85; Si -0.43 -2.36 7.20; Si 2.26 -0.81 7.20; Ru -4.06 0.78 -6.47; Ru 4.06 0.78 -6.49; C 0.45 -0.78 7.81; Si -3.15 -0.81 7.20; Si 2.27 2.32 7.20; C -5.85 0.77 5.31; C 0.48 2.32 7.81; C -2.26 0.75 7.81; Si -3.13 2.33 7.20; Si -0.45 3.88 7.20; Si 6.77 0.76 4.71; C 3.15 0.75 7.81; C -2.22 -2.36 7.81; Ru 5.41 -1.56 -6.49; Ru -5.41 -1.56 -6.49; Ru 0.01 0.00 -8.61; C 0.45 -3.93 7.81; C 3.18 -2.36 7.81; Si 4.96 0.77 7.20; Ru -1.35 2.34 -8.62; Ru 1.36 -2.34 -8.62; Ru -2.70 0.00 -8.63; Ru 1.36 2.34 -8.63; Ru -1.35 -2.35 -8.63; Ru 2.71 0.00 -8.63; C -4.95 -0.78 7.81; Si -5.85 0.77 7.20; Ru 6.76 0.78 -6.47; Ru -6.76 0.78 -6.49; Si 0.46 -0.80 9.71; C 5.86 -0.78 7.81; Ru -4.05 -2.34 -8.62; Ru -4.05 2.34 -8.63; Si -2.24 0.78 9.71; Si 0.45 2.34 9.71; Ru -5.40 0.00 -8.63; Ru 5.42 0.00 -8.63; Si -2.26 -2.35 9.71; Si 3.17 0.78 9.71; Si 3.15 -2.35 9.71; Si 0.47 -3.91 9.71; C -1.34 -0.79 10.36; C 1.36 0.77 10.40; C -1.34 2.33 10.19; C 1.36 -2.35 10.19; Ru 1.36 0.77 -10.75; Ru -1.34 0.76 -10.76; Ru 0.00 -1.56 -10.76; Si -4.95 -0.80 9.71; C 1.36 3.89 10.36; C 4.06 -0.79 10.36; C -4.05 0.77 10.40; Ru -2.69 -1.56 -10.75; Ru 0.02 3.12 -10.75; Ru 2.72 -1.56 -10.76; C 4.06 2.33 10.19; Si 5.87 -0.80 9.71; Ru -4.05 0.77 -10.75; Ru 2.70 3.12 -10.76; Ru 4.07 0.76 -10.76; Ru -8.11 0.00 -8.63; Ru 5.40 -1.56 -10.76; Ru 0.01 -0.02 12.23; C 6.77 0.77 10.40; Ru -2.69 -0.01 12.23; Ru 1.35 2.33 12.23; Ru -1.35 -2.35 12.23; Ru 2.72 -0.01 12.23; Ru -1.34 2.33 12.28; Ru 1.36 -2.35 12.28; Ru -6.75 0.76 -10.76; Ru 6.77 0.77 -10.75; Ru -4.05 2.34 12.23; Ru 4.06 2.33 12.28; Ru -5.40 -0.02 12.23; Ru 5.42 -0.02 12.23; Ru -8.10 -0.01 12.23"}, "run_times": ["relaxations with the learned potential PET-MAD, which propose the guest's sites, 3 runs (96 to 156 atoms): 204 to 222 s each on 16 vCPUs (AMD EPYC, Intel Xeon).", "r²SCAN relaxation, 10 runs (96 to 156 atoms): 79 to 598 s each on 8 vCPUs (AMD EPYC, AMD EPYC 9755, Intel Xeon).", "r²SCAN single point, with a search for lower electronic states, in the DFT code, 2 runs (96 atoms): 659 to 938 s each on 8 vCPUs (AMD EPYC).", "PBEsol stresses of the perfect crystal, for its lattice, in the DFT code (2 atoms): 13 s on 16 vCPUs (AMD EPYC).", "PBEsol single point, with a search for lower electronic states, in the DFT code, 2 runs (96 atoms): 275 to 377 s each on 8 vCPUs (AMD EPYC).", "RPBE stresses of the perfect crystal, for its lattice, in the DFT code (2 atoms): 13 s on 16 vCPUs (AMD EPYC).", "RPBE single point, with a search for lower electronic states, in the DFT code, 2 runs (96 atoms): 334 to 478 s each on 8 vCPUs (AMD EPYC).", "r²SCAN single point, with a search for lower electronic states, in the DFT code, 5 runs (156 atoms): 566 to 983 s each on 16 vCPUs (AMD EPYC, Intel Xeon, Intel Xeon 6975P-C).", "PBEsol single point, with a search for lower electronic states, in the DFT code, 4 runs (156 to 157 atoms): 32 to 69 s each on one H100.", "PBEsol single point, with a search for lower electronic states, in the DFT code (156 atoms): 613 s on 16 vCPUs (Intel Xeon).", "RPBE single point, with a search for lower electronic states, in the DFT code, 4 runs (156 to 157 atoms): 36 to 70 s each on one H100.", "RPBE single point, with a search for lower electronic states, in the DFT code (156 atoms): 522 s on 16 vCPUs (AMD EPYC).", "r²SCAN relaxation (156 atoms): 30 s on one H200.", "r²SCAN relaxation, 3 runs (156 to 157 atoms): 566 to 1,458 s each on 16 vCPUs (AMD EPYC, Intel Xeon 6975P-C).", "r²SCAN relaxation, 2 runs (156 to 157 atoms): 19 to 32 s each on one H100.", "r²SCAN single point, with a search for lower electronic states, in the DFT code (156 atoms): 143 s on one H200.", "r²SCAN single point, with a search for lower electronic states, in the DFT code, 3 runs (156 to 157 atoms): 92 to 136 s each on one H100.", "PBEsol single point, with a search for lower electronic states, in the DFT code (156 atoms): 67 s on one H200.", "RPBE single point, with a search for lower electronic states, in the DFT code (156 atoms): 71 s on one H200."]}